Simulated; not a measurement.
{"title": "A matched pair for the selective deposition of TaN: Ta(NMe₂)₅, with Hacac as the inhibitor, on Ru(0001) and on SiO₂", "precursor": "Ta(NMe₂)₅ [pentakis(dimethylamido)tantalum]", "inhibitor": "Hacac [acetylacetone (enol)]", "co-reactant": "NH₃ [ammonia]", "series": ["Selective deposition: each precursor, after Hacac [acetylacetone (enol)], on two surfaces. The first is bare Ru(0001), and the second is amorphous SiO₂ with 4.1 OH per nm²", "Selective deposition: Ta(NMe₂)₅ [pentakis(dimethylamido)tantalum], after each inhibitor, on two surfaces. The first is bare Ru(0001), and the second is amorphous SiO₂ with 4.1 OH per nm²"], "method": "Plane-wave PAW DFT, on periodic slabs. Learned potentials quenched any glass and proposed the poses and paths, and r²SCAN+rVV10 refined the lowest, so it gives the structures, bond lengths and charges. The other functionals' energies are single points on those structures, with hybrids only where the slab has a gap. A lower pose or path may exist, and only a few sorts of first reaction were searched. On a layer those were up to three sorts at what is left of the surface, and one attack on the inhibitor.", "known_errors": "Such calculations failed our test of whether they predict a measured selectivity. A kinetic rule, which we fixed beforehand, turned their energies into a call of growth on one surface, on the other, or with no selectivity. It was right for 22 of 50 published cases (44%), where always saying “no selectivity” is right for 25. Of the 25 selective cases it got 6 and had 3 backwards, and it called 9 of the other 25 selective. Where all the functionals agreed it was right for 19 of 38. On 24 further cases it got 11, as does that same guess. This tests the slabs, the energies and that rule together, and says nothing of any one energy's accuracy. The simpler comparisons of rates that are given here weren't tested themselves, and neither they nor the methods' agreement should be read as a forecast of whether or where a film grows. Each surface is one small, ideal patch, which is taken to stay as it is. A rate is that of the most reactive site that was found, however scarce, so a face with few such sites can seem as reactive as one with many. Steps, grain boundaries, dirt, later reactions, the precursor's decomposition in the gas and the growth of nuclei are left out, so a ratio of first steps' rates isn't a film's selectivity. This method's transition states missed our check against measurements: r²SCAN+rVV10 put 18 of 19, mostly of small molecules on silicon and metals, lower against the gas than experiments do, and was off by 0.38 eV on average (76% of their mean size, or 3.7 decades in a rate at 250 °C), and rev-vdW-DF2 by 0.30 eV (59%). A second check judged r²SCAN+rVV10's mean errors by pass marks that we fixed beforehand. Its measurements are mostly of small molecules, and its desorptions mostly of weakly bound ones, near 200 K. The 55 free-energy barriers to desorption from metals were 22% off, mostly too high, which passes, but is no better than guessing one value for all (rev-vdW-DF2 was 30% off, mostly too low, and misses). Without Au and Ag r²SCAN+rVV10's error is 32%, which would miss. The 31 on bare oxides and graphite were 18% off, which passes (rev-vdW-DF2 was 29% off, and misses). The 20 prefactors of desorption were 1.5 decades off, mostly too high, which only just passes, but is no better than guessing one value for all. The 16 free-energy barriers to a first reaction on metals were 26% off, mostly too low, which misses (rev-vdW-DF2 was 26% off, mostly too low, and misses). The 14 free-energy barriers to a layer's decomposition on metals were 51% off, mostly too high, which misses, and is no better than guessing one value for all (rev-vdW-DF2 was 50% off, and misses). The worst was four times too high, in a perfect layer that left its fragments no free site, and 3 more layers gave no value. The 10 chances that a precursor reacts at a collision were 4.2 decades off, too high in 8, which misses, and is no better than guessing one value for all (rev-vdW-DF2 was 4.0 decades off, too high in 8, and misses). About half of those references are our estimates from the dose that saturates a face, whereas the calculation is for its best site. The 12 chances that H₂ or CH₄ reacts at a collision with a metal were 1.6 decades off, too high in 12, which passes (rev-vdW-DF2 was 1.0 decades off, too high in 10, and passes). The 43 full layers' densities were 27% off, which misses. On metals the outcome was right for 42 of 43 molecules that react on heating, and 18 of 27 that leave whole, which misses. Another 5 of its slowest cases hadn't ended. No rate was checked for a precursor of Mo, Ru or Hf, on a native oxide, or for any precursor on a layer. The SiO₂ slab isn't in its lowest form. The values here count from the slab as it was prepared, unless they say otherwise.", "definitions": "Energies are electronic ones, in eV, with no zero-point term. A binding energy, a top and a reaction energy count from the surface and the molecule apart, and are negative where they lie lower. A reaction's top is its highest saddle, or what stands in for one, and its products may lie higher still. Its barrier is that top above the whole molecule's bound state, as it's given. No barrier was searched between that state and the gas or a path's start, so the desorption barrier is taken as the binding's size. A reaction's values are those of the site where its path was followed, and its product may lie lower at another. A table of the fastest reaction's rates takes each method's own fastest at each temperature. But on a layer each reaction's way in from the gas was followed too, and gives the top where it's the harder step. A layer's loss counts from the intact layer, with any co-reactant apart. It's that of one of the better-held molecules, so a weaker one may go sooner, and the last ones later. A method that has no value for it is given r²SCAN+rVV10's in the fates. Those and the uptakes are a freshly dosed layer's, before any co-reactant. A star marks what is bound to the surface, and ·H a molecule or ligand that has taken up a hydrogen.", "rates": {"about": "Rates are by transition-state theory, from each named method's energies on r²SCAN+rVV10's structures, with a value for each temperature. The spread is the range of the methods' logarithms. rev-vdW-DF2 and optB88-vdW are close kin, so their agreement shows little. Gases are ideal, with their translation, rigid rotation, symmetry number and spin. Calculated vibrations are r²SCAN+rVV10's harmonic ones, of the whole molecule and of the surface's light atoms that it engages. A small imaginary one counts as real, and any under 50 cm⁻¹ is raised to that. Estimated vibrations come from a rule of ours, which turns a gas's rigid motions into soft vibrations and is fitted to calculated ones, so their prefactors are only typical ones. On 919 calculated states, most of them outside that fit, it misses the free energy's thermal part by 12% on average (about 13-fold in a rate at 280 °C), and by far more with bulky ligands, so it's shifted to match a like calculated state where there is one. For a bulky precursor that is bonded or reacting on an insulator's layer, that shift instead comes from fits of ours to how tightly its structure is held, made on about 4,000 calculated states. With each face left out in turn, they miss those states' thermal part by 5% on average (about threefold in a rate at 250 °C). They're less sure in the most crowded states, and at a top that is no saddle. On a conductor's layer the same fits are used, and are less sure, since they were made on insulators. They're corrected there by half of their mean miss on the clean face, for that precursor or else for others. Every site is taken to cover 0.2 nm², to match the calculated one, to ignore its neighbours and to trap each molecule that strikes it while it's empty. Desorption follows from that by detailed balance. “At once” marks a constant over kT/h, about 10¹³ s⁻¹, where this theory fails and no spread is given. A reaction's rate is how fast an unreacted site is converted for good, if that were its only reaction. A product can fall back until its by-product leaves, or until a further step uses it up, which is assumed to take a second. Only the time that a site spends unreacted is counted, so a rate can exceed that step's. A layer's group that leaves as a molecule counts as lost only once it's in the gas. An H atom that splits off an arriving molecule on a metal is assumed not to return. The rate includes the wait for a molecule, so it can't exceed the collisions, and methods that all reach that limit may still differ on the barrier. Tunnelling, other conformers and a weakly bound molecule's free gliding are left out, so the spread isn't the whole error. These are single steps on an ideal face, and not rates of growth.", "celsius": [150, 250, 350], "pressures_Pa": {"precursor": 10, "inhibitor": 100, "co-reactant": 100}}, "surfaces": {"Ru(0001)": {"is": "bare Ru(0001)", "work_function_eV": {"r²SCAN+rVV10": 5.15}}, "SiO₂": {"is": "amorphous SiO₂ with 4.1 OH per nm²", "note": "This is one patch of 1.5 nm² of one glass, whose sites differ from each other and from other patches'. It has strained small rings, and hollows about 5 Å deep.", "slab's_band_edges_from_the_vacuum_eV": {"r²SCAN+rVV10": {"highest_filled": -8.15, "lowest_empty": -1.93}, "HSE06-D3(BJ)": {"highest_filled": -9.09, "lowest_empty": -1.75}}}}, "precursor_on_the_clean_surfaces": {"Ru(0001)": {"cell": "1.01 nm², 64 atoms before the gas, 3×3 k-points and 510 eV", "whole_molecule": {"held_by": "4 bonds between its Ta and the face's Ru, 3 bonds between its N and the face's Ru and 1 bond between its C and the face's Ru", "shortest_distances_Å": {"its Ta to the face's Ru": 2.73, "its N to the face's Ru": 2.18, "its C to the face's Ru": 2.44}, "its_most_stretched_bond": "Ta–N, by 14%", "bader_charge_of_the_bound_molecule_e": -0.26, "binding_energy_eV": {"r²SCAN+rVV10": -2.4, "rev-vdW-DF2": -1.68, "optB88-vdW": -1.6, "spread": "0.80 eV (33%)"}, "vibrations": "calculated", "desorption": {"log10_prefactor_per_second_at_250_C": 23.2, "log10_rate_constant_per_second": {"r²SCAN+rVV10": [-5.7, -0.2, 3.5], "rev-vdW-DF2": [2.9, 6.8, 9.4], "optB88-vdW": [3.8, 7.5, 10.0], "spread": [9.5, 7.7, 6.5]}}}, "fastest_reaction_by_r²SCAN+rVV10_at_250_C": {"equation": "Ta(NMe₂)₅ → C₁₀H₂₉N₅Ta* + H*, by C–H scission", "doubts": ["Some of these results are doubtful; see the notes after them."], "sort": "scission of one of its C–H bonds", "lengths_at_its_top_Å": {"C–H, parting": 1.49}, "bader_charge_of_the_gas's_atoms_at_its_end_e": -0.72, "vibrations": "calculated and estimated", "log10_prefactor_per_second_at_250_C": 13.1, "notes_on_the_results": {"doubts": ["Its reaction energy is that of a lower form of the product, to which no way was calculated."]}}, "other_reactions": [{"equation": "Ta(NMe₂)₅ → Ta(NMe₂)₄* + NMe₂*", "doubts": ["Some of these results are doubtful; see the notes after them."], "notes_on_the_results": {"doubts": ["On its path the molecule comes near its periodic image, so the values include that contact."]}}]}, "SiO₂": {"whole_molecule": {"held_by": "2 hydrogen bonds between its N and the face's H", "shortest_distances_Å": {"its N to the face's H": 1.66}, "its_most_stretched_bond": "Ta–N, by 6%", "bader_charge_of_the_bound_molecule_e": 0.17, "binding_energy_eV": {"r²SCAN+rVV10": -1.24, "rev-vdW-DF2": -1.12, "optB88-vdW": -1.49, "HSE06-D3(BJ)": -1.28, "ωB97M-V": -1.2, "spread": "0.37 eV (30%)"}, "vibrations": "calculated", "desorption": {"log10_prefactor_per_second_at_250_C": 19.8, "log10_rate_constant_per_second": {"r²SCAN+rVV10": [5.8, 8.5, 10.3], "rev-vdW-DF2": [7.3, 9.7, 11.3], "optB88-vdW": [2.9, 6.1, 8.3], "HSE06-D3(BJ)": [5.3, 8.1, 10.0], "ωB97M-V": [6.3, 8.9, 10.6], "spread": [4.4, 3.6, 3.0]}}}, "fastest_reaction_by_r²SCAN+rVV10_at_250_C": {"equation": "O–H* + Ta(NMe₂)₅ → O–Ta(NMe₂)₄* + HNMe₂", "doubts": ["Some of these results are doubtful; see the notes after them."], "sort": "exchange of its NMe₂ with the face's O–H", "lengths_at_its_top_Å": {"O–H, parting": 1.13, "H–N, forming": 1.36, "Ta–O, forming": 3.22}, "reaction_energy_with_the_by_product_in_the_gas_eV": {"r²SCAN+rVV10": -1.57, "rev-vdW-DF2": -1.45, "optB88-vdW": -1.75, "HSE06-D3(BJ)": -1.73, "ωB97M-V": -1.64, "spread": "0.30 eV (19%)"}, "vibrations": "calculated", "log10_prefactor_per_second_at_250_C": 12.9, "notes_on_the_results": {"doubts": ["Another proposed path, which might be lower, came to nothing in DFT."]}}}}, "inhibitor_on_the_clean_surfaces": {"Ru(0001)": {"cell": "1.01 nm², 64 atoms before the gas, 3×3 k-points and 540 eV", "whole_molecule": {"held_by": "4 bonds between its C and the face's Ru, 2 bonds between its O and the face's Ru and 1 bond between its H and the face's Ru", "shortest_distances_Å": {"its C to the face's Ru": 2.18, "its O to the face's Ru": 2.11, "its H to the face's Ru": 1.83}, "its_most_stretched_bond": "C–H, by 9%", "bader_charge_of_the_bound_molecule_e": -0.6, "binding_energy_eV": {"r²SCAN+rVV10": -2.17, "rev-vdW-DF2": -1.67, "optB88-vdW": -1.52, "spread": "0.65 eV (30%)"}, "vibrations": "calculated", "desorption": {"log10_prefactor_per_second_at_250_C": 20.0, "log10_rate_constant_per_second": {"r²SCAN+rVV10": [-6.1, -1.1, 2.3], "rev-vdW-DF2": [-0.2, 3.7, 6.3], "optB88-vdW": [1.5, 5.1, 7.5], "spread": [7.6, 6.2, 5.2]}}}, "fastest_reaction_by_r²SCAN+rVV10_at_250_C": {"equation": "Hacac → C₅H₇O₂* + H*, by C–H scission", "doubts": ["Some of these results are doubtful; see the notes after them."], "sort": "scission of one of its C–H bonds", "lengths_at_its_top_Å": {"C–H, parting": 1.39}, "bader_charge_of_the_gas's_atoms_at_its_end_e": -1.01, "vibrations": "calculated", "notes_on_the_results": {"doubts": ["Its reaction energy is that of a lower form of the product, to which no way was calculated."]}}, "other_reactions": [{"equation": "Hacac → acac* + H*, by O–H scission", "doubts": ["Some of these results are doubtful; see the notes after them."], "notes_on_the_results": {"doubts": ["Its reaction energy is that of a lower form of the product, to which no way was calculated."]}}]}, "SiO₂": {"whole_molecule": {"held_by": "1 hydrogen bond between its O and the face's H", "shortest_distances_Å": {"its O to the face's H": 1.67}, "bader_charge_of_the_bound_molecule_e": 0.05, "binding_energy_eV": {"r²SCAN+rVV10": -1.15, "rev-vdW-DF2": -1.07, "optB88-vdW": -1.32, "HSE06-D3(BJ)": -1.18, "ωB97M-V": -1.15, "spread": "0.25 eV (22%)"}, "vibrations": "calculated", "desorption": {"log10_prefactor_per_second_at_250_C": 18.1, "log10_rate_constant_per_second": {"r²SCAN+rVV10": [5.5, 7.9, 9.5], "rev-vdW-DF2": [6.5, 8.7, 10.2], "optB88-vdW": [3.5, 6.3, 8.2], "HSE06-D3(BJ)": [5.1, 7.6, 9.3], "ωB97M-V": [5.5, 7.9, 9.6], "spread": [3.0, 2.4, 2.0]}}}, "fastest_reaction_by_r²SCAN+rVV10_at_250_C": {"equation": "OH* + Hacac → acac* + H₂O", "doubts": ["Some of these results are doubtful; see the notes after them."], "sort": "condensation of its O–H with the face's O–H group", "lengths_at_its_top_Å": {"O–H, parting": 1.37, "Si–O, parting": 1.82, "H–O, forming": 1.07, "Si–O, forming": 1.77}, "desorption_barrier_of_the_by_product_eV": {"r²SCAN+rVV10": 0.53, "rev-vdW-DF2": 0.36, "optB88-vdW": 0.45, "HSE06-D3(BJ)": 0.33, "ωB97M-V": 0.49, "spread": "0.20 eV (38%)"}, "vibrations": "calculated", "log10_prefactor_per_second_at_250_C": 11.8, "notes_on_the_results": {"doubts": ["A stretch of its way has no located saddle, and a higher one may lie there."]}}, "other_reactions": [{"equation": "Hacac → acac* + H*, by O–H scission, opening one of the face's Si–O bonds", "notes_on_the_results": {"doubts": ["At 250 °C its product mostly falls back."]}}]}}, "inhibitor_layers": {"Ru(0001)": {"form": "a layer of C₅H₇O₂ from Hacac, held by C–Ru and O–Ru bonds (Hacac → C₅H₇O₂* + ½ H₂)", "molecules_in_the_cell": 4, "molecules_per_nm2": 2.5, "height_Å": 4.5, "bonds_to_the_face": {"C–Ru": {"for_each_molecule": 3.0, "mean_Å": 2.25}, "O–Ru": {"for_each_molecule": 1.8, "mean_Å": 2.17}}, "share_of_the_face_hidden_from_above": 0.89, "widest_opening_from_above_Å": 1.5, "widest_opening_with_one_missing_Å": 3.9, "energy_of_adding_the_first_eV": {"r²SCAN+rVV10": -2.35, "rev-vdW-DF2": -1.91, "optB88-vdW": -1.8, "spread": "0.55 eV (23%)"}, "loss_by_NH₃": {"equation": "C₅H₇O₂* + NH₃ → Hacac + NH₂*", "doubts": ["Some of these results are doubtful; see the notes after them."], "reaction_energy_with_the_by_product_in_the_gas_eV": {"r²SCAN+rVV10": 1.22, "rev-vdW-DF2": 0.85, "optB88-vdW": 0.82, "spread": "0.40 eV (33%)"}, "the_same_with_the_product_settled_to_a_lower_form_which_the_rates_do_not_use_eV": {"r²SCAN+rVV10": 1.1, "rev-vdW-DF2": 0.74, "optB88-vdW": 0.73, "spread": "0.37 eV (34%)"}, "vibrations": "calculated", "log10_rate_per_molecule_per_second": {"r²SCAN+rVV10": [-5.6, -4.1, -3.0], "rev-vdW-DF2": [-5.9, -4.4, -3.4], "optB88-vdW": [-5.0, -3.7, -2.7], "spread": [0.9, 0.7, 0.7]}, "notes_on_the_results": {"doubts": ["A stretch of its way has no located saddle, and a higher one may lie there.", "The layer is crowded, in that its weakest molecule gains 1.2 eV less than a lone one in r²SCAN+rVV10. Any one molecule's loss can relieve that, so a fast loss may only thin the layer."]}}}, "SiO₂": {"doubts": ["Some of these results are doubtful; see the notes after them."], "molecules_in_the_cell": 1, "molecules_per_nm2": 0.7, "height_Å": 4.3, "bonds_to_the_face": {"O–Si": {"for_each_molecule": 2.0, "mean_Å": 1.82}}, "hydrogen_bonds": {"the face's O–H to its O": {"for_each_molecule": 1.0, "mean_Å": 1.97}}, "share_of_the_face_hidden_from_above": 0.24, "widest_opening_from_above_Å": 8.0, "face's_protons_left_in_the_cell": {"O–H": 7}, "energy_of_adding_the_first_eV": {"r²SCAN+rVV10": -1.19, "rev-vdW-DF2": -1.0, "optB88-vdW": -1.19, "HSE06-D3(BJ)": -1.16, "ωB97M-V": -1.25, "spread": "0.25 eV (21%)"}, "notes_on_the_results": {"doubts": ["By r²SCAN+rVV10 this form wouldn't be taken up in 100 s at 100 Pa and then stay for a second, between 100 and 300 °C, so the layer may not form.", "The layer that we call full hides 24% of the face, not counting the face's own groups, and has an opening 8.0 Å wide. One more molecule can be added, and only our criterion on its energy stops the layer there."]}}}, "precursor_on_a_full_layer": {"Ru(0001)": {"cell": "1.57 nm², with 156 atoms in the slab and its layer, 2×2 k-points and a cutoff of 540 eV", "whole_molecule": {"held_by": "no bond or hydrogen bond, going by distances", "shortest_distances_Å": {"its H to an inhibitor's H": 2.07}, "height_of_its_Ta_above_the_undisturbed_layer's_highest_heavy_atom_Å": 0.6, "bader_charge_of_the_bound_molecule_e": 0.02, "binding_energy_eV": {"r²SCAN+rVV10": -1.07, "rev-vdW-DF2": -0.91, "optB88-vdW": -1.3, "spread": "0.39 eV (36%)"}, "vibrations": "estimated", "desorption": {"log10_prefactor_per_second_at_250_C": 19.6, "log10_rate_constant_per_second": {"r²SCAN+rVV10": [8.2, 10.4, 11.9], "rev-vdW-DF2": [10.2, 12.0, "at once"], "optB88-vdW": [5.5, 8.2, 10.0], "spread": [4.7, 3.8, null]}}}, "other_reactions": [{"equation": "Ta(NMe₂)₅ → C₁₀H₂₉N₅Ta* + H*, by C–H scission", "doubts": ["Some of these results are doubtful; see the notes after them."], "r²SCAN+rVV10": {"reaction_energy_eV": -0.07}, "notes_on_the_results": {"doubts": ["Its product has a TaC₁₀H₂₉N₅ with no bond to the face or the layer. Whether that would stay wasn't calculated."]}}]}, "SiO₂": "It wasn't calculated, since this layer isn't shown to stay at any of these temperatures, by any of the methods."}, "precursor_on_a_layer_with_one_molecule_missing": {"Ru(0001)": {"cell": "1.57 nm², with 142 atoms in the slab and its layer, 2×2 k-points and a cutoff of 540 eV", "whole_molecule": {"held_by": "no bond or hydrogen bond, going by distances", "shortest_distances_Å": {"its H to the face's Ru": 2.9}, "height_of_its_Ta_above_the_undisturbed_layer's_highest_heavy_atom_Å": 3.0, "bader_charge_of_the_bound_molecule_e": 0.01, "binding_energy_eV": {"r²SCAN+rVV10": -1.17, "rev-vdW-DF2": -0.93, "optB88-vdW": -1.27, "spread": "0.34 eV (29%)"}, "vibrations": "estimated", "desorption": {"log10_prefactor_per_second_at_250_C": 19.6, "log10_rate_constant_per_second": {"r²SCAN+rVV10": [7.0, 9.5, 11.1], "rev-vdW-DF2": [9.8, 11.7, 13.0], "optB88-vdW": [5.8, 8.5, 10.2], "spread": [4.0, 3.2, 2.8]}}}, "fastest_reaction_by_r²SCAN+rVV10_at_250_C": {"equation": "[C₅H₆O₂]H* + Ta(NMe₂)₅ → [C₅H₆O₂]Ta(NMe₂)₄* + HNMe₂, where the inhibitor's group is in square brackets", "sort": "an attack at the inhibitor's own O–H", "lengths_at_its_top_Å": {"O–H, parting": 1.1, "H–N, forming": 1.5, "Ta–O, forming": 3.61}, "reaction_energy_with_the_by_product_in_the_gas_eV": {"r²SCAN+rVV10": -0.51, "rev-vdW-DF2": -0.4, "optB88-vdW": -0.75, "spread": "0.35 eV (69%)"}, "desorption_barrier_of_the_by_product_eV": {"r²SCAN+rVV10": 0.84, "rev-vdW-DF2": 0.73, "optB88-vdW": 0.87, "spread": "0.14 eV (17%)"}, "vibrations": "estimated", "log10_prefactor_per_second_at_250_C": 12.8}, "other_reactions": [{"equation": "Ta(NMe₂)₅ → Ta(NMe₂)₄* + NMe₂*", "doubts": ["Some of these results are doubtful; see the notes after them."], "r²SCAN+rVV10": {"reaction_energy_eV": 0.15}, "notes_on_the_results": {"doubts": ["Its product has a TaC₈H₂₄N₄ with no bond to the face or the layer. Whether that would stay wasn't calculated."]}}, {"equation": "Ta(NMe₂)₅ → C₁₀H₂₉N₅Ta* + H*, by C–H scission", "doubts": ["Some of these results are doubtful; see the notes after them."], "r²SCAN+rVV10": {"reaction_energy_eV": -0.7}, "notes_on_the_results": {"doubts": ["Its product has a TaC₁₀H₂₉N₅ with no bond to the face or the layer. Whether that would stay wasn't calculated."]}}]}, "SiO₂": "It wasn't calculated, since this layer isn't shown to stay at any of these temperatures, by any of the methods."}, "comparison": {"about": "These are calculated steps on ideal slabs, and no forecast of whether or where a film grows, even where the methods agree. A rule that we built on such steps called 22 of 50 published cases of selective deposition rightly (44%), where always saying “no selectivity” gets 25. What follows comes from the same states as the rates above. The precursor's uptake is how often an empty site gains it for at least a second. Where the bound molecule stays that long, every collision is assumed to count, less any that a calculated saddle before that state turns back. Otherwise it's the collisions times the chance of its likeliest reaction that leaves its central atom there. It has a range where a product can fall back or carry that atom off, or where the whole molecule, if it ignored its neighbours, would fill most sites but leaves within a second, as the further step that uses that state up takes a second or no time. Where r²SCAN+rVV10 has a by-product leave within that second, its calculated exit is the further step, and gives no range. By our own criterion the inhibitor stays where a lone molecule takes the layer's form within 100 s at 100 Pa, and then can't return to the gas within a second. A form that loses an H to a metal, or an acidic one to a bare metallic nitride's N or a metal's adsorbed O (whose hop to the metal is assumed), stays instead unless it's over 0.2 eV uphill in free energy, with that H adsorbed or gone as H₂ at 0.1 Pa, and always where we lack the H's energy. The layer is then taken to be complete, unless heat removes one of its molecules, or takes one over the top of a scission on a metal (other than a β hydrogen's), within a second, which may only thin it, and the precursor then has no rate. Nor has it where a form that wouldn't last crosses such a top, or loses one of two fragments other than H, sooner than it returns to the gas. Otherwise, where no form stays the surface is taken to be clean, though a few molecules may still break there, and where only another form does, whose layer wasn't calculated, the precursor has no rate. A layer is full by our own cut-off on what a further molecule gains, and a missing molecule's site is as it was before the inhibitor came. Further bonds, cross-links and reactions of a molecule's leftover ligands are left out, and only a few sorts of loss were searched. A form that has given off a by-product is assumed not to return, though on a hydroxylated oxide it might, by taking a neighbouring OH's proton.", "the_inhibitor's_fate": {"Ru(0001)": {"note": "These leave out its decomposition, which has no calculated rate.", "r²SCAN+rVV10": ["stays unless it decomposes", "stays unless it decomposes", "stays unless it decomposes"], "rev-vdW-DF2": ["stays unless it decomposes", "stays unless it decomposes", "stays but may not fill its layer"], "optB88-vdW": ["stays unless it decomposes", "stays unless it decomposes", "stays but may not fill its layer"]}, "SiO₂": {"r²SCAN+rVV10": ["reacts too slowly to stay", "doesn't stay", "doesn't stay"], "rev-vdW-DF2": ["reacts too slowly to stay", "doesn't stay", "doesn't stay"], "optB88-vdW": ["reacts too slowly to stay", "doesn't stay", "doesn't stay"], "HSE06-D3(BJ)": ["reacts too slowly to stay", "doesn't stay", "doesn't stay"], "ωB97M-V": ["reacts too slowly to stay", "reacts too slowly to stay", "doesn't stay"]}}, "log10_of_the_precursor's_uptake_on_Ru(0001)_over_that_on_SiO₂": {"without the inhibitor": {"r²SCAN+rVV10": [0.0, 0.0, 0.0], "rev-vdW-DF2": [0.0, 0.0, 0.0], "optB88-vdW": [0.0, 0.0, 0.0], "spread": [0.0, 0.0, 0.0]}}, "at_250_C": {"the inhibitor": "By r²SCAN+rVV10, on Ru(0001) the inhibitor stays unless it decomposes, and on SiO₂ it doesn't stay. On Ru(0001) no rate is given for the layer's loss by heat. On SiO₂ the inhibitor would react in about 10^3.6 s, so a longer dose or a slightly lower barrier would leave some of it.", "without the inhibitor": "By r²SCAN+rVV10, on Ru(0001) the precursor binds by 2.4 eV and stays, and is assumed to be taken up at every collision, which is an upper limit, as any barrier on its way in is left out. On SiO₂ the precursor is taken up by reacting (O–H* + Ta(NMe₂)₅ → O–Ta(NMe₂)₄* + HNMe₂), at about 10^4 s⁻¹. Its calculated uptake is within tenfold on the two by all 3 methods. It's over 1 s⁻¹ on both by all 3 methods."}}, "run_times": {"about": "Measured hours of all the calculations that this pair draws on, most of which other records share. A card is a GPU.", "programs": ["dft", "dft", "PET-MAD-S 1.6.0", "dft-python", "simple-dftd3 1.7"], "r²SCAN+rVV10": {"core_hours": 2094.68}, "rev-vdW-DF2": {"core_hours": 216.39}, "optB88-vdW": {"core_hours": 236.18}, "HSE06-D3(BJ)": {"core_hours": 6.87, "card_hours": 0.06}, "ωB97M-V": {"core_hours": 12.08, "card_hours": 0.12}, "searches, and other runs": {"core_hours": 714.14, "card_hours": 0.29}}}